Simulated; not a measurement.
{"formula": "Bi4(P2Se6)3", "space_group": "P2_1/c", "property": "effective masses", "method": {"name": "r²SCAN+rVV10 without spin–orbit coupling or phonons, as the bare bands' conductivity masses, averaged over each edge's carriers at 300 K", "program": "The DFT code and BoltzTraP2 26.3.1", "known_error": "Without spin–orbit coupling, masses in compounds of Tl, Pb, Bi, Po or At can be far off, and in our tests on two lead chalcogenides were about four times the measured ones or more."}, "notes": ["The layers lie in the ab plane.", "A carrier's mass is the harmonic mean over directions.", "The distance to the next band is the least at one k-point, among the states within 0.1 eV of the edge.", "Spin–orbit coupling on its heavy atoms can change the masses markedly.", "The remaining notes are on the crystal's structure and ground state.", "Without spin–orbit coupling, the gap in r²SCAN+rVV10 of a compound of Pb, Bi or Po can be far wider than the real one, as it is in PbTe and Bi₂Te₃.", "With spin–orbit coupling a gap in r²SCAN+rVV10 is usually too narrow, so it needn't be nearer the real one than the gap without."], "caution": "The crystal's structure or ground state is in some doubt; see the notes after the results.", "structure": {"cell": {"a": 9.601, "b": 7.463, "c": 22.839, "beta": 113.1}, "sites": [["Bi", "4e", 0.0705, 0.0813, 0.3366], ["Bi", "4e", 0.3872, 0.1848, 0.6474], ["P", "4e", 0.0755, 0.062, 0.1446], ["P", "4e", 0.2456, 0.6583, 0.6863], ["P", "4e", 0.4251, 0.5587, 0.9532], ["Se", "4e", 0.1218, 0.1527, 0.0624], ["Se", "4e", 0.1491, 0.0545, 0.88], ["Se", "4e", 0.1522, 0.2363, 0.7206], ["Se", "4e", 0.1588, 0.6399, 0.1092], ["Se", "4e", 0.2015, 0.5889, 0.9571], ["Se", "4e", 0.2211, 0.7398, 0.2713], ["Se", "4e", 0.4288, 0.1333, 0.3816], ["Se", "4e", 0.4695, 0.5448, 0.7034], ["Se", "4e", 0.4712, 0.1828, 0.0516]], "relaxed_in": "r²SCAN+rVV10", "starting_structure": "a calculated one from the Materials Project"}, "values": {"electron_mass_mₑ": 0.8, "electron_masses_by_direction_mₑ": {"along b": 0.46, "at 8° from a": 0.73, "at 8° from the normal to the ab plane": 4.9}, "electron_mass_within_layers_mₑ": 0.57, "electron_density_of_states_mass_mₑ": 1.1, "effective_density_of_conduction_states_at_300_K_per_cm3": 2.8e+19, "conduction_bottom_at": "Γ", "distance_to_the_next_conduction_band_eV": 0.0, "hole_mass_mₑ": 2.0, "hole_masses_by_direction_mₑ": {"at 4° from a": 1.0, "along b": 3.4, "at 4° from the normal to the ab plane": 4.3}, "hole_mass_within_layers_mₑ": 1.6, "hole_density_of_states_mass_mₑ": 2.8, "effective_density_of_valence_states_at_300_K_per_cm3": 1.2e+20, "valence_top_at": "Γ", "distance_to_the_next_valence_band_eV": 0.0}, "ground_state": {"method": "r²SCAN+rVV10", "program": "dft", "energy_above_hull_meV_per_atom": 0, "magnetic_order": "none"}, "notes_on_the_results": {"notes": ["The remaining notes are on the crystal's structure and ground state.", "The ground state's band edges weren't searched for again with spin–orbit coupling, so its gap with that may be too wide."]}, "run_times": {"this_property": ["r²SCAN+rVV10 single point with band energies, 6 runs (56 atoms, 9 k-points): from 63 s (bands at 15 k-points) to 18 min (bands at 320 k-points) on 16 vCPUs (Intel Xeon), summing to 51 min.", "BoltzTraP2, band interpolation and Boltzmann transport (56 atoms, 16 bands, 376 irreducible k-points): 7 s on 4 vCPUs (Intel Xeon).", "Together these used 14 vCPU-hours."]}}